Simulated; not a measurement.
{"formula": "NaBS2O8", "space_group": "P2/c", "property": "point defect", "of": {"defect": "C on O's site", "site": ["O", "4g", 0.3257, 0.3406, 0.8111]}, "method": {"name": "r²SCAN supercell at one k-point, searched from several starting structures in PBEsol, corrected for its size, and set against HSE06's band edges", "program": "VASP 6.6.1, with our DFT code for the band edges and the permittivity, and pydefect 0.10.1 for the correction", "known_error": "Twenty-four acceptors' levels were 0.26 eV from measured ones on average, and mostly too deep; formation energies were 0.5 eV off for Schottky and Frenkel pairs, nearly all in halides, and a like calculation of neutral oxygen vacancies was 0.8 eV off."}, "notes": ["Only the nearest neighbours are listed, so longer bonds may be left out.", "The remaining notes are on the crystal's structure and ground state.", "The gap in r²SCAN is typically 20 to 30% too narrow, by our tests."], "caution": "Some of these results are doubtful; see the notes after them.", "structure": {"cell": {"a": 5.513, "b": 7.535, "c": 7.77, "beta": 108.78}, "sites": [["Na", "2e", 0, 0.066, 0.25], ["B", "2f", 0.5, 0.5457, 0.25], ["S", "4g", 0.3685, 0.2746, 0.0051], ["O", "4g", 0.1628, 0.1535, 0.9927], ["O", "4g", 0.3224, 0.4422, 0.1038], ["O", "4g", 0.3257, 0.3406, 0.8111], ["O", "4g", 0.3747, 0.2121, 0.4131]], "relaxed_in": "r²SCAN", "starting_structure": "a calculated one from the Materials Project"}, "values": {"stable_charges": null, "transition_levels": null, "formation_energy_with_fermi_level_at_valence_band_top_eV": null, "formation_energy_with_fermi_level_in_mid_gap_eV": null}, "ground_state": {"method": "r²SCAN", "program": "our DFT code", "energy_above_hull_meV_per_atom": 0, "magnetic_order": "none"}, "notes_on_the_results": {"notes": ["Charges from +2 to −2 were calculated, in a supercell of 96 atoms whose images lie 11.0 Å apart. There, at one mean-value k-point, away from Γ, VASP relaxed 19 defect structures with PBEsol, and then, with r²SCAN, the best at each charge that the defect held. A relaxation stops, often at its first step in the second functional, once it is predicted to gain under 4 meV more in the first or 8 meV in the second, and that gain is counted. One that runs out of steps may have up to 50 meV left. The size correction (after Kumagai and Oba) uses a static permittivity of 3.4 to 5.9 by axis. Of three sites it is on the one that is lowest at a charge of −2, by 0.10 and 1.43 eV in PBEsol. Its other charges were started only there, and on another site its levels may differ. Of the four sites that O has, only three were calculated.", "The band edges are HSE06's, by our DFT code, 8.2 eV apart. Aligned by the mean electrostatic potential, HSE06's valence-band top lies 0.87 eV below r²SCAN's, and its conduction-band bottom 0.36 eV above r²SCAN's, whose gap is 7.01 eV with the supercell's settings. Unless it is said below, a deep level stays put while those edges move, so its depth changes by that edge's shift.", "The defect's levels aren't settled, since at a charge of −2 the whole cell rearranged. Started from the same rearrangement, the perfect supercell gains nothing that matters in PBEsol, so the rearrangement is the defect's own, and reaches too far for this cell.", "The study goes on without counting those runs of the defect, so none of the numbers below is settled. As the Fermi level rises through the gap, the defect's charge goes from +2 to +1, then 0, then −1, then −2. (+2/+1) lies 1.33 eV above the valence-band top and 6.92 eV below the conduction-band bottom. (+1/0) lies 2.40 eV above the valence-band top and 5.84 eV below the conduction-band bottom. (0/−1) isn't settled: it comes out 5.78 eV above the valence-band top and 2.46 eV below the conduction-band bottom, but would move towards the trapped hole's level by as much as that one is too deep. The crossing (0/−2) doesn't depend on that, and lies 6.34 eV above the valence-band top. (−1/−2) lies 6.90 eV above the valence-band top and 1.34 eV below the conduction-band bottom: its hole traps itself on a single C (one with 1 B, 1 Na and 1 S neighbours). That comes from the closed shell's own orbital, counted from the band edge, which avoids the self-interaction that spreads such a carrier. This level moves with that edge, so HSE06's shift is no part of its depth.", "At a charge of −2, it has 1 B at 1.49 Å and 1 S at 1.54 Å, where O had 1 B at 1.48 Å and 1 S at 1.53 Å, and lies 0.4 Å off the site. At a charge of 0, it has 1 O at 1.21 Å and 1 B at 1.63 Å, where O had 1 B at 1.48 Å and 1 S at 1.53 Å (of which 1 S is now 1.91 Å away), and lies 0.4 Å off the site, and one O atom has moved 2.4 Å off its site. At a charge of +1, with one unpaired electron and 70% of the atoms' spin on two O and one S, it has 1 O at 1.15 Å, where O had 1 B at 1.48 Å and 1 S at 1.53 Å (of which 1 B is now 1.72 Å away and 1 S is now 2.27 Å away), and lies 0.6 Å off the site, and one O atom has moved 2.5 Å off its site. At a charge of +2, it has 1 O at 1.13 Å, where O had 1 B at 1.48 Å and 1 S at 1.53 Å (of which 1 B is now 1.78 Å away and 1 S is now 2.87 Å away), and lies 1.0 Å off the site, and one O atom has moved 2.2 Å off its site. At a charge of −1 the defect has the trapped hole. 58% of its orbital is on one C, with 22% in all on two O nearby. The C's bond to B, of 1.49 Å, lengthens by 0.06 Å, its bond to S, of 1.54 Å, lengthens by 0.06 Å, and its bond to Na, of 2.58 Å, lengthens by 0.19 Å.", "Formation energy, not settled: 3.80 eV with the Fermi level in mid-gap (0.07 eV at the valence-band top and −0.01 eV at the conduction-band bottom), under the conditions of growth that favour the defect most, with chemical potentials, counted from the elements at 0 K, of −0.63 eV for C and −1.73 eV for O, in equilibrium with elemental S, solid Na₂S₂O₇ from the Materials Project, solid B₂O₃ from the Materials Project and solid CO₂ from the Materials Project. Where the energy is below zero, the defect would form until it had moved the Fermi level.", "At a charge of +1 the defect can capture an electron from the conduction-band bottom, which frees 5.84 eV. Its luminescence isn't settled, since its levels aren't, so these numbers are only for information. The atoms then move, by 3.1 amu^½ Å in mass-weighted distance, and give 1.44 eV to phonons, so the emission peaks at 4.40 eV. Of that relaxation, 0.41 eV is the correction for the cell's size, mostly for the ions' polarisation beyond it. The motion and its forces are only those within the cell. By the forces that set off that motion, the phonons' mean energy is 110 meV, and so the Huang–Rhys factor is 13. That makes the band 0.94 eV wide at half its height in the cold, and 0.95 eV at 300 K. The two states' parabolas cross 3.4 eV up, which is the classical barrier to capture without light. Any error in HSE06's gap passes into these energies.", "At a charge of −2 at least one starting structure didn't settle, or rearranged the whole cell, and is left out.", "These further numbers aren't settled. Another state at a charge of −2 isn't counted, since the whole cell rearranged. If it is counted, then by r²SCAN's own states, at +2, +1, 0, −1 and −2, without the trapped one, (−1/−2) lies 1.96 eV below the conduction-band bottom."]}, "run_times": {"this_property": ["Our DFT code, r²SCAN single point (24 atoms, 36 k-points): 21 s on 4 vCPUs (Intel Xeon).", "Our DFT code, HSE06 single point (24 atoms, 20 k-points): 26 s on 16 vCPUs (AMD EPYC).", "Our DFT code, r²SCAN single point with band energies (24 atoms, 72 k-points, bands at 4 k-points): 4 s on 16 vCPUs (AMD EPYC).", "Our DFT code, r²SCAN DFPT Γ-point phonons, permittivity and Born charges with their ground state (24 atoms, 36 k-points, further k-points of its own for the field's response): 44 s on 16 vCPUs (AMD EPYC).", "pydefect, finite-size charge corrections, 30 runs: 2 to 4 s each on 4 vCPUs, summing to 74 s.", "Its runs, timed or not, include those on the perfect crystal, and any on an element, but not those behind its hull of competing phases."]}}